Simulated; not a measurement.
{"formula": "SnGeO3", "space_group": "R-3", "property": "Seebeck coefficient against doping and temperature", "of": {"carriers": "electrons"}, "method": {"name": "Boltzmann equation at a constant relaxation time, on HSE06's bands with spin–orbit coupling, as our own script fitted them to its levels and r²SCAN's", "program": "The DFT code and BoltzTraP2 26.3.1"}, "notes": ["BoltzTraP2 interpolated the bands from 281 k-points that symmetry leaves distinct, and misses further points near the edges by about 1 meV.", "Each mass is that of one parabolic band with as many electrons and the same conductivity or Seebeck coefficient.", "The values without an axis are for grains of all orientations side by side.", "While one sign of carrier conducts, the coefficient depends on how the relaxation time changes with energy, and not on its length. The second set of values has scattering in proportion to the density of states, which in doped crystals missed measurements by more, nearly always falling short, and sometimes had the wrong sign.", "The highest power factor is sought among the dopings of 10¹⁷ to 10²¹ per cm³ that give the coefficient the carriers' own sign, and leave the Fermi level within 0.5 eV of the gap.", "Doping only moves the Fermi level in the static crystal's bands, which is crude at 10²¹ per cm³. Phonon drag and polarons are left out, and whether the crystal can be so doped or so heated isn't calculated.", "The remaining notes are on the crystal's structure and ground state.", "The gap in r²SCAN+rVV10 is typically 20 to 30% too narrow, by our tests."], "caution": "Some of these results are doubtful; see the notes after them.", "structure": {"cell": {"a": 4.924, "c": 20.861}, "sites": [["Sn", "6c", 0, 0, 0.1055], ["Ge", "6c", 0, 0, 0.3332], ["O", "18f", 0.0005, 0.3638, 0.0499]], "relaxed_in": "r²SCAN+rVV10", "starting_structure": "a calculated one from the Open Quantum Materials Database"}, "values": {"net_doping_per_cm3": [1e+18, 1e+19, 1e+20, 1e+21], "seebeck_coefficient_microvolt_per_K": {"300 K": [-635, -437, -239, -62], "600 K": [-697, -499, -300, -109], "900 K": [-732, -534, -335, -140]}, "seebeck_coefficient_with_scattering_by_density_of_states_microvolt_per_K": {"300 K": [-622, -424, -230, -58], "600 K": [-689, -491, -294, -103], "900 K": [-724, -525, -327, -131]}, "seebeck_coefficient_by_axis_microvolt_per_K": {"a": {"300 K": [-636, -437, -240, -62], "600 K": [-697, -499, -300, -108], "900 K": [-732, -533, -335, -139]}, "c": {"300 K": [-630, -432, -236, -63], "600 K": [-697, -499, -301, -113], "900 K": [-737, -539, -341, -150]}}, "conductivity_over_relaxation_time_1e18_per_ohm_m_s": {"300 K": [0.03, 0.3, 2.9, 28], "600 K": [0.029, 0.29, 2.9, 28], "900 K": [0.028, 0.28, 2.8, 27]}, "conductivity_over_relaxation_time_by_axis_1e18_per_ohm_m_s": {"a": {"300 K": [0.041, 0.41, 4.0, 39], "600 K": [0.039, 0.39, 3.9, 38], "900 K": [0.038, 0.38, 3.8, 37]}, "c": {"300 K": [0.0076, 0.076, 0.75, 7.0], "600 K": [0.0072, 0.072, 0.72, 7.0], "900 K": [0.0071, 0.071, 0.71, 7.0]}}, "fermi_level_above_the_conduction_band_bottom_eV": {"300 K": [-0.13, -0.07, -0.01, 0.12], "600 K": [-0.31, -0.19, -0.07, 0.11], "900 K": [-0.5, -0.32, -0.14, 0.1]}, "conductivity_mass_in_electron_masses": {"300 K": [0.95, 0.95, 0.96, 1.0], "600 K": [0.98, 0.98, 0.98, 1.0], "900 K": [1.0, 1.0, 1.0, 1.0]}, "seebeck_mass_in_electron_masses": {"300 K": [3.0, 3.0, 2.9, 2.1], "600 K": [2.4, 2.4, 2.4, 2.0], "900 K": [2.1, 2.1, 2.1, 1.8]}, "highest_power_factor_over_relaxation_time_1e10_W_per_m_K2_s": {"300 K": 19, "600 K": 38, "900 K": 55}, "doping_at_that_power_factor_per_cm3": {"300 K": 2e+20, "600 K": 5e+20, "900 K": 7e+20}, "seebeck_coefficient_at_that_power_factor_microvolt_per_K": {"300 K": -165, "600 K": -170, "900 K": -172}, "gap_of_these_bands_eV": 2.8}, "ground_state": {"method": "r²SCAN+rVV10", "program": "dft", "energy_above_hull_meV_per_atom": 22, "magnetic_order": "none"}, "notes_on_the_results": {"notes": ["The bands are r²SCAN's, corrected by a fit to HSE06's own levels at 44 k-points. Near the edges the fit misses a point that is left out of it by about 1 meV, on average.", "The bands have a gap of 2.80 eV, against a gap of 2.32 eV in r²SCAN with spin–orbit coupling.", "Within 0.3 eV of their bottom, the conduction bands have minima at a point near k = (0.33, 0.29, 0.4) (4 valleys). Here k is in the reciprocal axes of the conventional cell. Valleys with a barrier of under 15 meV between them count as one.", "The remaining notes are on the crystal's structure and ground state.", "Only estimates put some other structures of this formula higher, so one may still be lower. They rest partly on a stored DFT result in the DFT code's r²SCAN, shifted by a fit to the scale of the DFT code's r²SCAN+rVV10, and partly on structures that a learned potential relaxed, and DFT didn't."], "on_the_method": {"known_error": "In our only tests with gaps over 1 eV in r²SCAN, on three oxides and TiCoSb, whose gaps reach 2.2 eV, it fell short of all 14 measured coefficients, typically by a third."}}, "run_times": {"this_property": ["r²SCAN single point (10 atoms, 81 k-points): 12 s on 4 vCPUs (AMD EPYC 7R43).", "r²SCAN single point (10 atoms, 320 k-points): 3 s on one H100 GPU.", "r²SCAN single point with band energies, 3 runs (10 atoms, 81 k-points): from 7 s (bands at 41 k-points) to 18 s (bands at 69 k-points) on 4 vCPUs, summing to 34 s.", "r²SCAN+SOC single point with band energies, 5 runs (10 atoms, 81 k-points): from 6 s (bands at 8 k-points) to 16 s (bands at 93 k-points) on 16 vCPUs (AMD EPYC), summing to 60 s.", "Gaussian-process model of a hybrid's correction to the bands, 3 runs: 1 s each on 4 vCPUs (Intel Xeon), summing to 3 s.", "HSE06+SOC single point with band energies, 2 runs (10 atoms, 32 k-points, light settings): 64 s (bands at 16 k-points) and 88 s (bands at 20 k-points) on 16 vCPUs (AMD EPYC).", "BoltzTraP2, band interpolation and Boltzmann transport (10 atoms, 3 bands, 281 irreducible k-points): 5 s on 4 vCPUs (Intel Xeon).", "BoltzTraP2, band interpolation and search for valleys (10 atoms, 3 bands, 281 irreducible k-points): 3 s on 4 vCPUs (Intel Xeon).", "Together these used 60 vCPU-minutes and 3 s of an H100."]}}